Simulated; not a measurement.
{"formula": "Er2MgGe2", "space_group": "P4/mbm", "property": "phonon-limited electrical resistivity", "method": {"name": "Harmonic phonons and their coupling to the electrons by linear response in r²SCAN, without spin–orbit coupling, and then the Boltzmann equation, whose result our own script scales to the converged plasma energy", "program": "our DFT code", "known_error": "In our tests it gave 0.35 to 1.6 times the measured resistivities of 37 compounds, and typically 0.85 times, but no crystal in those tests has 4f moments."}, "notes": ["The mesh of phonons stands for a supercell 13 Å wide. The electrons' smearing of 0.4 eV, with which the phonons were calculated, can hide a weak charge-density wave. For the sums over the Fermi surface, the phonons and their coupling were interpolated onto a much denser mesh.", "The resistivity that is given without an axis is the inverse of the conductivity's mean over directions, the mean free path is a mean too, and the plasma energy a root mean square.", "The 4f moments of Er, which would scatter the carriers too, are left out.", "In our tests on 20 superconductors, λ in r²SCAN was typically 1.5 times the value inferred from experiment.", "The remaining notes are on the crystal's structure and ground state.", "Er is calculated as trivalent, with its 4f electrons held in the core, so their moment and levels are left out. Its PAW file is pslibrary's, regenerated with an added f projector that was set by agreement with VASP."], "caution": "Some of these results are doubtful; see the notes after them.", "structure": {"cell": {"a": 7.178, "c": 4.188}, "sites": [["Er", "4g", 0.1775, 0.6775, 0], ["Mg", "2b", 0, 0, 0.5], ["Ge", "4h", 0.3763, 0.8763, 0.5]], "relaxed_in": "r²SCAN", "starting_structure": "a calculated one from the Materials Project"}, "values": {"resistivity_300K_microohm_cm": 32, "resistivity_by_axis_300K_microohm_cm": {"a": 40, "c": 23}, "resistivity_rise_300K_percent_per_K": 0.36, "resistivity_77K_microohm_cm": 5.2, "resistivity_of_8nm_wire_along_best_of_three_axes_300K_microohm_cm": 39, "current_weighted_mean_free_path_300K_nm": 11, "drude_lifetime_300K_fs": 19, "electronic_thermal_conductivity_by_wiedemann_franz_300K_W_per_m_K": 23, "plasma_energy_eV": 2.8, "plasma_energy_by_axis_eV": {"a": 2.5, "c": 3.4}, "root_mean_square_fermi_speed_1e6_m_per_s": 0.53, "states_of_both_spins_at_fermi_level_per_eV_per_atom": 0.23, "electron_phonon_coupling_lambda": 0.2, "transport_electron_phonon_coupling": 0.22, "phonon_energy_below_which_half_of_the_transport_coupling_lies_meV": 16, "phonon_energy_below_which_half_of_the_resistivity_at_77K_lies_meV": 15}, "ground_state": {"method": "r²SCAN", "program": "our DFT code", "energy_above_hull_meV_per_atom": 0, "magnetic_order_without_4f_moments": "none"}, "notes_on_the_results": {"notes": ["In μΩ cm, the resistivity is 1207 times the transport coupling, λ_tr, over the square of the plasma energy in eV, times 0.96 for how fully 300 K excites the phonons, and times 0.99 for the rest: the current favours the states that scatter least, and the bands change within kT of the Fermi level. The rise with temperature and the value at 77 K are by Ziman's formula, which at 77 K lay 10 to 80% above the full Boltzmann equation in our tests.", "The wire is a square one along c, the best of three directions at right angles, whose walls scatter every electron diffusely. Wires in other directions may differ: in our two tests on cubic metals, they gave up to 7% more in NiAl, and about twice as much in ReO₃.", "The mean free path isn't scaled to the converged plasma energy, and its convergence with the mesh for the Fermi surface wasn't checked. With an eighth of the points on the mesh for the Fermi surface, the resistivity comes out within 1%, and the wire's differs by under 1%. The full mesh's density of states is within 3% of the converged one. The phonons' own mesh wasn't refined. At q = (0.5, 0, 0) and q = (0.5, 0, 0.5) in the reciprocal axes of the cell that is given, where a distortion would double the primitive cell, the phonons are merely interpolated, so an instability there could be missed."]}, "run_times": {"this_property": ["Our DFT code, r²SCAN single point, 2 runs (10 atoms): 11 s (48 k-points) and 28 s (400 k-points) on 4 vCPUs (Intel Xeon).", "Our DFT code, r²SCAN relaxation (10 atoms, 180 k-points, 2 steps): 11 s on 16 vCPUs (Intel Xeon).", "Our DFT code, r²SCAN DFPT electron–phonon coupling with its ground state, Boltzmann resistivity and Eliashberg equations (10 atoms, 216 k-points, 8-point q-mesh, 4,096-point fine k- and q-mesh): 27 min on 60 vCPUs (Intel Xeon).", "Together these used 27 vCPU-hours."]}}